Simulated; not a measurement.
{"formula": "Mg2Rh2In", "space_group": "Immm", "property": "optical response and colour of a metal", "method": {"name": "r²SCAN", "program": "dft", "known_error": "In our tests on 21 metals, its reflectance near 633 nm missed the measured one by 4 percentage points in the median, but by 19 to 28 in copper, TiN and AuAl₂, and in an earlier test by 38 in VN."}, "notes": ["The spectrum is that of independent particles, without local fields or spin–orbit coupling. The free electrons' damping isn't calculated, but taken as 0.1 eV. The transitions between bands are smeared by 0.1 eV, and their lifetimes, which would smooth peaks and dips, are left out.", "A reflectance is a flat surface's at normal incidence, and the colour is that of its mirror reflection in daylight. They and ε are means over polarisations. The film is free-standing and has that mean ε, and the sunlight is AM1.5G. The sphere is far smaller than the wavelength, and a value for a range is a mean over photon energy.", "The lowest plasmon is taken as the first energy at which ε₁ rises through zero with an ε₂ under 2, or under 5 if that zero is sharp. The strongest peak of energy loss can lie far higher. Over 8 eV ε₁ often grazes zero, so the plasmon can be many eV wide, and another zero could have counted. Its energy hasn't been tested against measurement."], "caution": "The crystal's structure or ground state is in some doubt; see the notes after the results.", "structure": {"cell": {"a": 4.147, "b": 5.826, "c": 7.354}, "sites": [["Mg", "4i", 0, 0, 0.3012], ["Rh", "4g", 0, 0.279, 0], ["In", "2b", 0, 0.5, 0.5]], "relaxed_in": "r²SCAN", "starting_structure": "a guess, made by putting other elements into a known structure and scaling its cell"}, "values": {"unscreened_plasma_energy_of_free_electrons_eV": 4.49, "least_unscreened_plasma_energy_over_polarisations_eV": 3.82, "polarisation_of_plasmon_and_onset": "along a", "lowest_plasmon_eV": 13.87, "interband_onset_eV": null, "reflectance_percent": {"450 nm": 49, "550 nm": 56, "633 nm": 57, "650 nm": 57}, "permittivity_at_633_nm": {"ε1": -3.8, "ε2": 17}, "interband_ε2": {"0.5 eV": 33, "0.75 eV": 43, "1 eV": 31, "1.25 eV": 27, "1.5 eV": 21, "2 eV": 16, "3 eV": 9.0, "5 eV": 7.2}, "plasmonic_quality_−ε1/ε2_at_633_nm": 0.22, "colour_CIELAB": {"L*": 79, "a*": -1, "b*": 6, "C*": 6}, "sunlight_absorbed_by_an_opaque_piece_percent": 42, "daylight_through_a_10_nm_film_percent": 30, "width_of_hyperbolic_range_eV": 0.0, "absorption_of_a_small_sphere_in_water_um2_per_um3": {"400 to 700 nm": 20, "700 to 1350 nm": 5.5}, "mean_interband_ε2_from_800_to_2500_nm": 32}, "ground_state": {"method": "r²SCAN", "program": "dft", "energy_above_hull_meV_per_atom": 114, "magnetic_order": "none"}, "notes_on_the_results": {"notes": ["The free electrons' plasma energy is 4.49 eV (5.4 along a, 3.8 along b and 4.1 along c). The plasmon is given for light polarised along a, where the crystal conducts best. That polarisation's ε₁ first rises through zero at 3.53 eV, but with an ε₂ of 6.7 that is too damped to count as a plasmon. The lowest zero that is sharp, or has little loss, is the plasmon at 13.87 eV.", "Up to 8 eV, the mean ε₂ of the transitions between bands has a local peak of 44 at 0.7 eV. For light polarised along a, the ε₂ of the transitions between bands is already over 1 at 0.3 eV, the lowest energy that is looked at, so no onset is given. A clear window, in which it stays under 1 just above the plasmon, is looked for only where the plasmon lies under 5 eV.", "At 633 nm, by axis, ε is −12 + 15i along a, 3.8 + 15i along b and −3.0 + 20i along c. Depending on the polarisation, it reflects 68% along a, 45% along b and 57% along c, a contrast of 23 points.", "The absorption of a small sphere of it in water has no strong, clear peak between 0.5 and 5 eV, but rises to 72 μm² per μm³ by 5 eV. The sphere's plasmon needs ε₁ near −3.5 and a small ε₂.", "From 0.75 eV to 4.03 eV, ε₁ is negative for one polarisation and positive for another. But to count as hyperbolic it has to be larger in size than ε₂ in both, and no such range is 0.05 eV wide. Within that stretch it comes nearest at 3.16 eV, where ε is −2.5 + 6.3i along a, 3.9 + 11i along b and −0.93 + 9.4i along c.", "The remaining notes are on the crystal's structure and ground state.", "The crystal's relaxation moved far from the starting structure."]}, "run_times": {"this_property": ["r²SCAN single point with independent-particle optics (5 atoms, 720 k-points, 180-point k-mesh for the optics, 72 bands, k·p interpolation between the k-points): 58 s on 4 vCPUs (AMD EPYC)."]}}